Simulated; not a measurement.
{"formula": "Ba2Pd4Ga3Si", "space_group": "P-4m2", "property": "Bader charges", "method": {"name": "r²SCAN, with Bader's analysis of the density", "program": "our DFT code", "known_error": "In our tests on over 100 crystals, our DFT code's and VASP's mean charges of an element differed by 0.01 e in the median, and by about 0.3 e at most, in perchlorates, where our DFT code's match a calculation with all the electrons."}, "notes": ["Sites are numbered by element in the order of the structure's list, and are given only where an element's atoms differ by 0.05 e or more.", "A Bader charge is not an oxidation state: in a salt it's usually smaller, and in an alloy it also counts how the atoms share the space.", "Our own script averages the atoms' charges, and gives any maximum of the density on a bond between two like atoms of a non-metal or metalloid to those atoms.", "Electrons between the atoms, as in an electride, count as an atom's unless the density has a maximum there."], "values": {"mean_charges_e": {"Ba": 1.26, "Pd": -0.82, "Ga": 0.22, "Si": 0.09}, "charges_of_unlike_sites_e": {"Pd1": -0.7, "Pd2": -0.7, "Pd3": -0.94, "Ga1": 0.33, "Ga2": 0.17}, "mean_basin_volumes_Å3": {"Ba": 24.7, "Pd": 22.6, "Ga": 17.3, "Si": 18.1}}, "structure": {"cell": {"a": 4.488, "c": 10.42}, "sites": [["Ba", "2g", 0, 0.5, 0.2506], ["Pd", "1a", 0, 0, 0], ["Pd", "1b", 0.5, 0.5, 0], ["Pd", "2g", 0, 0.5, 0.6148], ["Ga", "1c", 0.5, 0.5, 0.5], ["Ga", "2g", 0, 0.5, 0.8822], ["Si", "1d", 0, 0, 0.5]], "relaxed_in": "r²SCAN", "starting_structure": "a calculated one from the Alexandria database"}, "ground_state": {"method": "r²SCAN", "program": "our DFT code", "energy_above_hull_meV_per_atom": 69, "magnetic_order": "none"}, "run_times": {"this_property": ["Our DFT code, r²SCAN single point with Bader charges (10 atoms, 432 k-points): 54 s on 4 vCPUs (AMD EPYC)."]}}